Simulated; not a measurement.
{"formula": "CsNdZnTe3", "space_group": "Cmcm", "property": "dielectric response", "method": {"name": "r²SCAN perturbation theory for the field, and r²SCAN+rVV10 finite displacements for the vibrations, at 0 K", "program": "our DFT code", "known_error": "In our tests against measurements, in r²SCAN, electronic permittivities of main-group and closed-shell compounds were typically 4% too high (65 crystals), and static ones under 20 were 4% off (85, mostly measured at room temperature), but no tested crystal had 4f in the core without being an oxide."}, "notes": ["The indices and the reflectance, at normal incidence, hold well below the gap and above the vibrations, and the polarisability is by Clausius and Mossotti's relation. A single permittivity is a mean over directions, and the single index and the reflectance follow from the mean electronic permittivity. The principal indices are listed lowest first, and the birefringence is their spread.", "Tensors have x along a and y in the plane of a and b, and a Born tensor is that of the atom at its site's listed position, with a row for each direction of the field. An element's sites are numbered in the structure's order.", "The listed frequencies are harmonic, at Γ and transverse, with each degenerate set given once. Stability away from Γ wasn't calculated.", "The values leave out spin–orbit coupling.", "The remaining notes are on the crystal's structure and ground state.", "Nd is calculated as trivalent, with its 4f electrons held in the core, so their moment and levels are left out. Its PAW file is pslibrary's, regenerated with an added f projector that was set by agreement with VASP.", "The gap in r²SCAN+rVV10 is typically 20 to 30% too narrow, by our tests.", "With spin–orbit coupling a gap in r²SCAN+rVV10 is usually too narrow, so it needn't be nearer the real one than the gap without.", "The ground state's values with spin–orbit coupling are our DFT code's without it, plus the changes that VASP finds in r²SCAN, since our DFT code can't add it with our PAW files that hold 4f electrons in the core."], "caution": "The crystal's structure or ground state is in some doubt; see the notes after the results.", "structure": {"cell": {"a": 4.471, "b": 16.694, "c": 11.918}, "sites": [["Cs", "4c", 0, 0.2574, 0.25], ["Nd", "4a", 0, 0, 0], ["Zn", "4c", 0, 0.5407, 0.25], ["Te", "4c", 0, 0.9418, 0.25], ["Te", "8f", 0, 0.3736, 0.5635]], "relaxed_in": "r²SCAN+rVV10", "starting_structure": "a measured one from the Crystallography Open Database"}, "values": {"static_permittivity": 12.1, "electronic_permittivity": 6.16, "ionic_permittivity": 5.97, "refractive_index": 2.48, "principal_refractive_indices": [2.19, 2.607, 2.622], "birefringence": 0.431, "reflectance_below_the_gap": 0.181, "electronic_polarisability_Å3_per_formula_unit": 33.6, "static_permittivity_tensor": [[14.5, 0, 0], [0, 7.09, 0], [0, 0, 14.8]], "electronic_permittivity_tensor": [[6.8, 0, 0], [0, 4.8, 0], [0, 0, 6.87]], "born_charges_e": [{"site": "Cs", "mean": 1.42, "tensor": [[1.1, 0, 0], [0, 1.9, 0], [0, 0, 1.25]]}, {"site": "Nd", "mean": 3.79, "tensor": [[4.71, 0, 0], [0, 1.69, 0.51], [0, 0.64, 4.98]]}, {"site": "Zn", "mean": 1.56, "tensor": [[2.03, 0, 0], [0, 0.75, 0], [0, 0, 1.9]]}, {"site": "Te1", "mean": -2.33, "tensor": [[-2.36, 0, 0], [0, -1.14, 0], [0, 0, -3.5]]}, {"site": "Te2", "mean": -2.22, "tensor": [[-2.74, 0, 0], [0, -1.6, 0.09], [0, 0.17, -2.32]]}], "infrared_active_frequencies_cm-1": [23, 55, 58, 60, 60, 64, 70, 99, 105, 110, 120, 126, 143, 148, 179, 185], "permittivity_that_each_adds": [0.13, 0.01, 0.23, 0.04, 0.06, 0.84, 0.52, 0.0, 1.71, 0.8, 0.02, 0.85, 0.51, 0.09, 0.09, 0.09], "other_optical_frequencies_cm-1": [39, 42, 43, 44, 59, 61, 66, 93, 96, 104, 108, 108, 114, 119, 138, 158, 184], "highest_polar_longitudinal_frequency_cm-1": 193}, "ground_state": {"method": "r²SCAN+rVV10", "program": "our DFT code", "energy_above_hull_meV_per_atom": 0, "magnetic_order_without_4f_moments": "none"}, "notes_on_the_results": {"notes": ["Of the 5.97 that the ions add to the mean permittivity, 1.71 comes from the vibration at 105 cm⁻¹ (kinetic energy 50% Te and 49% Nd), 0.85 from that at 126 cm⁻¹ (49% Nd, 36% Te and 14% Zn) and 0.84 from that at 64 cm⁻¹ (53% Te, 36% Nd and 11% Zn). The lowest vibration that adds 0.1 or more is at 23 cm⁻¹ (41% Te, 29% Nd and 29% Cs), and adds 0.13. The polar vibrations' mean frequency, weighted by what each adds and taken over inverse squares, is 79 cm⁻¹.", "The lowest optical vibration's kinetic energy is 41% Te, 29% Nd and 29% Cs, and the highest one's 63% Zn, 27% Te and 11% Nd.", "The structure's symmetry forbids piezoelectricity.", "The remaining notes are on the crystal's structure and ground state.", "The ground state's band edges weren't searched for again with spin–orbit coupling, so its gap with that may be too wide."]}, "run_times": {"this_property": ["Our DFT code, r²SCAN+rVV10 finite-difference Γ-point phonons with their ground state (12 atoms, 48 k-points): 4.1 min on 16 vCPUs (AMD EPYC).", "Our DFT code, r²SCAN DFPT permittivity and Born charges with their ground state (12 atoms, 48 k-points, 256-point k-mesh for the field's response in a reduced basis): 4.5 min on 16 vCPUs (AMD EPYC).", "Together these used 2.3 vCPU-hours."]}}